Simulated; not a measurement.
{"formula": "Hf4Zr", "space_group": "R-3m", "property": "relaxed structure and formation energy", "method": {"name": "r²SCAN", "program": "dft", "known_error": "On alloys and other crystals with few anions or none in our tests, it missed measured formation enthalpies by 0.05 eV per atom and volumes by 1.5% on average. Its competing phases and elements may have used any of our builds. Put on one zero, their energies agreed within 0.13 meV per atom in nine of ten, but about one magnetic run in fifty ended in another state."}, "notes": ["A learned potential took the relaxation's first steps, and DFT finished it. No distortion of lower symmetry was looked for, except any that an order of spins or orbitals brings, so the crystal may be unstable against one.", "The values with spin–orbit coupling rest on a further run, with no atom moved. All the others leave it out.", "The hull is built from a list of measured and predicted phases of these elements, in the same method. Most of those were relaxed by a learned potential and then loosely by DFT, which in a few left the potential's cell as it was.", "In our tests the cohesive energies of 22 transition metals missed by 0.4 eV per atom on average, and a compound carries its elements' errors in proportion.", "The states at the Fermi level are averaged over about 0.1 eV.", "A label such as Hf1 counts that element's sites, in the structure's order.", "The formation energy is relative to hcp Hf and ω-Zr (lower in r²SCAN than its usual form).", "Our list of phases has no other structure of this formula, so none was compared."], "structure": {"cell": {"a": 3.17, "c": 38.946}, "sites": [["Hf", "6c", 0, 0, 0.2], ["Hf", "6c", 0, 0, 0.4008], ["Zr", "3a", 0, 0, 0]], "relaxed_in": "r²SCAN", "before_relaxation": {"source": "a calculated one from the Alexandria database", "space_group": "R-3m", "cell": {"a": 3.173, "c": 38.801}, "sites": [["Hf", "6c", 0, 0, 0.2], ["Hf", "6c", 0, 0, 0.4008], ["Zr", "3a", 0, 0, 0]]}}, "values": {"formation_energy_eV_per_atom": 0.085, "energy_above_hull_meV_per_atom": 94, "cohesive_energy_eV_per_atom": 6.14, "band_gap_eV": 0.0, "states_at_fermi_level_per_eV_per_atom": 1.41, "unenhanced_sommerfeld_coefficient_mJ_per_K2_per_mol_of_atoms": 3.32, "density_g_per_cm3": 11.83, "volume_Å3_per_atom": 22.6, "magnetic_order": "none", "formation_energy_with_spin_orbit_eV_per_atom": 0.083, "band_gap_with_spin_orbit_eV": 0.0, "states_at_fermi_level_with_spin_orbit_per_eV_per_atom": 1.42, "dimensions_of_bonding": 3, "is_polar": false, "nearest_neighbours_Å": {"Hf–Hf": 3.15, "Zr–Zr": 3.17}, "neighbours": {"Hf1": "12 Hf (3 at 3.15, 6 at 3.17 and 3 at 3.18 Å) [cuboctahedron]", "Hf2": "9 Hf (3 at 3.15 and 6 at 3.17 Å) and 3 Zr at 3.20 Å [cuboctahedron]", "Zr": "6 Zr at 3.17 Å and 6 Hf at 3.20 Å [cuboctahedron]"}, "lowest_mixture_of_other_formulas": [{"formula": "Hf", "share_of_atoms": 0.7}, {"formula": "HfZr2", "space_group": "P6/mmm", "share_of_atoms": 0.3, "formation_energy_eV_per_atom": -0.03, "structure_is_from": "OQMD"}], "energy_above_that_mixture_meV_per_atom": 94}, "notes_on_the_results": {"notes": ["No lower state came from starting with parallel or opposed spins."]}, "run_times": {"relaxation_and_ground_state": ["The learned potential PET-MAD, first guess at the structure, which DFT may not use (5 atoms): 13 s on 4 vCPUs (AMD EPYC).", "r²SCAN single point, 11 runs (5 atoms): from 14 s (100 k-points, spin-polarised) to 38 s (361 k-points, spin-polarised, light settings) on 4 vCPUs (Intel Xeon), summing to 4.5 min.", "r²SCAN single point (10 atoms, 200 k-points, spin-polarised, light settings): 14 s on 16 vCPUs (Intel Xeon).", "r²SCAN relaxation (5 atoms, 361 k-points, 5 steps): 25 s on 4 vCPUs (Intel Xeon).", "r²SCAN single point with band energies (5 atoms, 400 k-points, bands at 196 k-points): 23 s on 4 vCPUs (Intel Xeon).", "r²SCAN single point with density of states (5 atoms, 196 k-points, 1,568-point k-mesh for the density of states): 19 s on 4 vCPUs (Intel Xeon).", "r²SCAN+SOC single point with density of states (5 atoms, 196 k-points, 1,568-point k-mesh for the density of states): 27 s on 16 vCPUs (Intel Xeon).", "Together these used 34 vCPU-minutes."]}}